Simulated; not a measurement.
{"formula": "LiTlS2", "space_group": "I-42d", "property": "spin–orbit splittings at the band edges", "method": {"name": "r²SCAN with spin–orbit coupling", "program": "dft", "known_error": "In our tests on 11 semiconductors with no atom heavier than tellurium, r²SCAN's split-off energies were typically 5% under the measured ones (in Carrier and Wei, arXiv:cond-mat/0403409), while its gaps are usually too narrow, and its spin splittings have had only one test against measurement (Sakano et al., arXiv:1205.3005)."}, "notes": ["The bands, and so the gap, were made self-consistent with spin–orbit coupling, with no atom moved.", "The remaining notes are on the crystal's structure and ground state.", "The gap in r²SCAN is typically 20 to 30% too narrow, by our tests."], "values": {"r²SCAN_gap_without_the_coupling_eV": 1.59, "r²SCAN_gap_with_the_coupling_eV": 1.59, "valence_top_at": "Γ", "conduction_bottom_at": "Γ", "valence_split_off_energy_eV": 0.064, "valence_spin_splitting_meV": 0, "valence_spin_splitting_coefficient_α_eV_Å": "under 0.05", "conduction_spin_splitting_meV": 0, "conduction_spin_splitting_coefficient_α_eV_Å": "under 0.05"}, "structure": {"cell": {"a": 5.74, "c": 11.537}, "sites": [["Li", "4a", 0, 0, 0], ["Tl", "4b", 0, 0, 0.5], ["S", "8d", 0.233, 0.25, 0.125]], "relaxed_in": "r²SCAN", "starting_structure": "a calculated one, made by putting other elements into a structure from the Materials Project or the Crystallography Open Database and relaxing it with the learned potential PET-OMat"}, "ground_state": {"method": "r²SCAN", "program": "dft", "energy_above_hull_meV_per_atom": 0, "magnetic_order": "none"}, "notes_on_the_results": {"notes": ["Without the coupling, the valence edge at Γ has three levels within 23 meV. With it, the second pair of levels there lies 16 meV lower than the first, and the third 75 meV lower. That fits one threefold level which the crystal field has split, with a split-off energy of 64 meV, though the levels' orbitals weren't examined.", "Without the coupling, the conduction edge isn't a threefold level that lies clear of the other bands, so it gets no split-off energy.", "Spins at the valence edge: the band's two branches lie within 1 meV of each other. Near Γ they have no splitting that is linear in k, or one with a coefficient under 0.05 eV Å. The fit gives about 0.015, which is too small to be resolved here.", "Spins at the conduction edge: the band's two branches lie within 1 meV of each other. Near Γ they have no splitting that is linear in k, or one with a coefficient under 0.05 eV Å. The fit gives about 0.031, which is too small to be resolved here."]}, "run_times": {"this_property": ["r²SCAN+SOC single point with band energies (8 atoms, 75 k-points, with a search for the band edges over many further k-points): 13 s on 16 vCPUs (Intel Xeon)."]}}